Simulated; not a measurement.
{"formula": "Na4Ag", "space_group": "I4_1/a", "property": "Bader charges", "method": {"name": "r²SCAN, with Bader's analysis of the density", "program": "our DFT code", "known_error": "In our tests on over 100 crystals, our DFT code's and VASP's mean charges of an element differed by 0.01 e in the median, and by about 0.3 e at most, in perchlorates, where our DFT code's match a calculation with all the electrons."}, "notes": ["A Bader charge is not an oxidation state: in a salt it's usually smaller, and in an alloy it also counts how the atoms share the space.", "Our own script averages the atoms' charges, and gives any maximum of the density on a bond between two like atoms of a non-metal or metalloid to those atoms.", "Electrons between the atoms, as in an electride, count as an atom's unless the density has a maximum there."], "values": {"mean_charges_e": {"Na": 0.62, "Ag": -1.96}, "mean_basin_volumes_Å3": {"Na": 17.3, "Ag": 73.5}, "electrons_outside_the_atoms_per_formula_unit": 0.51}, "structure": {"origin_choice": 2, "cell": {"a": 6.634, "c": 14.642}, "sites": [["Na", "16f", 0.1476, 0.0162, 0.2959], ["Ag", "4a", 0, 0.25, 0.125]], "relaxed_in": "r²SCAN", "starting_structure": "a calculated one from the Alexandria database"}, "ground_state": {"method": "r²SCAN", "program": "our DFT code", "energy_above_hull_meV_per_atom": 68, "magnetic_order": "none"}, "notes_on_the_results": {"notes": ["The density has maxima away from the nuclei, whose 0.51 electrons per formula unit belong to no atom.", "The basins leave out 11% of the cell, where the density is under 0.001 electrons per bohr³ or belongs to no atom.", "The remaining notes are on the crystal's structure and ground state.", "Another structure of this formula, one from Alexandria in space group Ibam, lies 38 meV per atom below the crystal."]}, "run_times": {"this_property": ["Our DFT code, r²SCAN single point with Bader charges (10 atoms, 288 k-points): 16 s on 4 vCPUs (AMD EPYC)."]}}